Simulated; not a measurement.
{"series": "Na adatoms on faces of Al", "what_changes": "the face", "about": "These values are gathered from the members' own records, and the series may have further members that aren't given here. A pair of members is compared in the methods that have both. The methods disagree on it if two put it in opposite orders, each by more than any stated margin, and it's otherwise too close to tell if one is within that margin. Signs are counted likewise. A percentage is null where the mean size is within the margin. Agreement between methods doesn't show that they're right.", "quantities": [{"quantity": "barrier for hopping, in the easiest direction, in eV", "methods_and_checks": ["Plane-wave PAW in the DFT code. Sites and paths were searched on a learned potential that was corrected to each member's first method, and were converged in every semilocal one, while any hybrid's values are single points. A barrier for hopping is the highest saddle on the lowest route that was found from the adatom's lowest site to a copy of it, less that site's energy. On flat faces, mostly of metals, r²SCAN+rVV10's barriers have a median error of 26% against 87 measurements, which misses our mark of 20%."], "members": [{"member": "Al(100)", "r²SCAN+rVV10": 0.139, "PBEsol": 0.135, "RPBE": 0.134}, {"member": "Al(110)", "r²SCAN+rVV10": 0.112, "PBEsol": 0.108, "RPBE": 0.108}, {"member": "Al(111)", "r²SCAN+rVV10": 0.011, "PBEsol": 0.01, "RPBE": 0.011}], "agreement": {"margin": 0.02, "all methods": {"on_each_member's_sign": {"agree": 2, "disagree": 0, "too_close_to_tell": 1}, "on_each_pair's_order": {"agree": 3, "disagree": 0}}, "PBEsol against r²SCAN+rVV10": {"on_each_member's_sign": {"agree": 2, "disagree": 0, "too_close_to_tell": 1}, "on_each_pair's_order": {"agree": 3, "disagree": 0}, "mean_difference": -0.003, "mean_absolute_difference_as_percent_of_the_mean_size": 3.4, "mean_absolute_difference_in_changes_between_members_as_percent_of_their_mean_size": 2.3}, "RPBE against r²SCAN+rVV10": {"on_each_member's_sign": {"agree": 2, "disagree": 0, "too_close_to_tell": 1}, "on_each_pair's_order": {"agree": 3, "disagree": 0}, "mean_difference": -0.003, "mean_absolute_difference_as_percent_of_the_mean_size": 3.4, "mean_absolute_difference_in_changes_between_members_as_percent_of_their_mean_size": 3.9}}}, {"quantity": "adsorption energy, in eV", "methods_and_checks": ["Plane-wave PAW in the DFT code. Sites and paths were searched on a learned potential that was corrected to each member's first method, and were converged in every semilocal one, while any hybrid's values are single points. An adsorption energy is from the clean slab and the free atom, and is negative where the atom binds. Against 26 measured adsorption energies of metal atoms, nearly all on metals, r²SCAN+rVV10's median error is 26% (0.53 eV; always guessing the measured median gives 15%), and it binds too strongly in 21. That misses our mark of 10%."], "members": [{"member": "Al(100)", "r²SCAN+rVV10": -1.819, "PBEsol": -1.757, "RPBE": -1.536}, {"member": "Al(110)", "r²SCAN+rVV10": -1.723, "PBEsol": -1.688, "RPBE": -1.466}, {"member": "Al(111)", "r²SCAN+rVV10": -1.576, "PBEsol": -1.524, "RPBE": -1.278}], "agreement": {"margin": 0.02, "all methods": {"on_each_member's_sign": {"agree": 3, "disagree": 0}, "on_each_pair's_order": {"agree": 3, "disagree": 0}}, "PBEsol against r²SCAN+rVV10": {"on_each_member's_sign": {"agree": 3, "disagree": 0}, "on_each_pair's_order": {"agree": 3, "disagree": 0}, "mean_difference": 0.0497, "mean_absolute_difference_as_percent_of_the_mean_size": 2.9, "mean_absolute_difference_in_changes_between_members_as_percent_of_their_mean_size": 11.1}, "RPBE against r²SCAN+rVV10": {"on_each_member's_sign": {"agree": 3, "disagree": 0}, "on_each_pair's_order": {"agree": 3, "disagree": 0}, "mean_difference": 0.279, "mean_absolute_difference_as_percent_of_the_mean_size": 16.4, "mean_absolute_difference_in_changes_between_members_as_percent_of_their_mean_size": 16.9}}}]}